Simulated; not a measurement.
{"formula": "Cu5V2O10", "space_group": "P2_1/c", "property": "a calculation that gave no result", "of": {"calculation": "magnetocrystalline anisotropy", "settings": {"functional": "r2SCAN", "self-consistent": false}}, "method": {"name": "magnetocrystalline anisotropy, for the crystal as relaxed in r²SCAN+U (U = 3 eV on Cu and 1 eV on V)", "program": "dft"}, "notes": ["The remaining notes are on the crystal's structure and ground state.", "In our tests on ten oxides and oxychlorides of divalent Cu, the gap in r²SCAN with a U missed measured ones by 0.4 eV on average, and was from 1.0 too narrow to 0.4 too wide.", "r²SCAN+U can choose the wrong magnetic order, or give one to a crystal that really has none."], "structure": {"cell": {"a": 8.383, "b": 6.127, "c": 16.156, "beta": 108.04}, "sites": [["Cu", "4e", 0.0367, 0.055, 0.0914], ["Cu", "4e", 0.0595, 0.5634, 0.1021], ["Cu", "4e", 0.1608, 0.1579, 0.7865], ["Cu", "4e", 0.2651, 0.2369, 0.982], ["Cu", "4e", 0.3693, 0.208, 0.6755], ["V", "4e", 0.2157, 0.6807, 0.8293], ["V", "4e", 0.4326, 0.6999, 0.6019], ["O", "4e", 0.0338, 0.2028, 0.9758], ["O", "4e", 0.0752, 0.6702, 0.7252], ["O", "4e", 0.1341, 0.2066, 0.6646], ["O", "4e", 0.1737, 0.0436, 0.3883], ["O", "4e", 0.1877, 0.5725, 0.3764], ["O", "4e", 0.2935, 0.5955, 0.1054], ["O", "4e", 0.3242, 0.0502, 0.0854], ["O", "4e", 0.4001, 0.1796, 0.8028], ["O", "4e", 0.4036, 0.6685, 0.817], ["O", "4e", 0.4904, 0.2476, 0.479]], "relaxed_in": "r²SCAN+U (U = 3 eV on Cu and 1 eV on V)", "starting_structure": "a measured one from the Crystallography Open Database"}, "ground_state": {"method": "r²SCAN+U", "program": "dft", "energy_above_hull_meV_per_atom": 9, "magnetic_order": "antiferromagnetic"}, "notes_on_the_results": {"notes": ["The anisotropy is not settled, since second variation couldn't be solved, and self-consistent runs alone aren't made for an order of so low a symmetry. The finest k-mesh has 30 points, with a smearing of 0.05 eV."]}, "run_times": {"this_calculation": ["r²SCAN single point with force-theorem magnetic anisotropy, stopped by an error (68 atoms, 12 k-points, spin-polarised): 7.7 min on 16 vCPUs (AMD EPYC).", "r²SCAN single point, 2 runs (68 atoms, spin-polarised): 2.2 min (12 k-points) and 5.3 min (30 k-points) on 16 vCPUs (AMD EPYC).", "pymatgen, Ewald sums of magnetic dipoles: 1 s on 4 vCPUs (Intel Xeon).", "Together these used 4.0 vCPU-hours."]}}